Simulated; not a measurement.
{"formula": "ScPt5", "space_group": "Cmmm", "property": "electric field gradients and quadrupole couplings", "method": {"name": "r²SCAN", "program": "dft", "known_error": "These runs use's own PAW data, which differ from the ground state's."}, "notes": ["The gradients are for atoms at rest. Vzz is the tensor's principal value of largest size. A coupling is the size of eQVzz/h, for the isotope's tabulated quadrupole moment Q (Stone, IAEA, INDC(NDS)-0833, 2021). A site's number counts its element's sites in the structure's order.", "Spin–orbit coupling is left out, which can move the gradients at and beside Pt. In our tests it moved some heavy elements' by next to nothing, and Bi's in Bi₂Se₃ by over half."], "caution": "Some of these results are doubtful; see the notes after them.", "values": {"sites": {"Sc": {"Vzz_1e21_V_per_m2": 1.02, "asymmetry": 0.15, "isotope": "45Sc", "quadrupole_coupling_size_MHz": 5.43, "highest_NQR_line_MHz": 1.16}, "Pt1": {"Vzz_1e21_V_per_m2": -11.8, "asymmetry": 0.46, "Vzz_axis": "along b"}, "Pt2": {"Vzz_1e21_V_per_m2": -3.45, "asymmetry": 0.36, "Vzz_axis": "along c"}, "Pt3": {"Vzz_1e21_V_per_m2": 3.91, "asymmetry": 0.72, "Vzz_axis": "along b"}}}, "structure": {"cell": {"a": 3.938, "b": 12.015, "c": 3.966}, "sites": [["Sc", "2a", 0, 0, 0], ["Pt", "2c", 0.5, 0, 0.5], ["Pt", "4i", 0, 0.3387, 0], ["Pt", "4j", 0, 0.1687, 0.5]], "relaxed_in": "r²SCAN", "starting_structure": "a calculated one from the Alexandria database"}, "ground_state": {"method": "r²SCAN", "program": "dft", "energy_above_hull_meV_per_atom": 6, "magnetic_order": "none"}, "notes_on_the_results": {"notes": ["By Löwdin's projections in the DFT code, Pt1's d orbitals hold 8.97 electrons, and dxy + dx²−y² − (dxz + dyz)/2 − dz² is +0.06, with z along the axis of Vzz; Pt2's d orbitals hold 9.00 electrons, and dxy + dx²−y² − (dxz + dyz)/2 − dz² is +0.08, with z along the axis of Vzz; Pt3's d orbitals hold 8.99 electrons, and dxy + dx²−y² − (dxz + dyz)/2 − dz² is −0.01, with z along the axis of Vzz. These counts move charge from anions to cations, so they compare only between sites with like neighbours, and to about 0.03 electron. A positive imbalance makes Vzz more positive, but uneven p orbitals, which aren't counted, often outweigh it.", "The gradient at Pt1, Pt2 and Pt3 is what is left of large parts that cancel.", "At Sc, a coarser mesh of k-points may change the gradient by up to a quarter, or by 0.04 × 10²¹ V/m² where it is small.", "We haven't compared a gradient at Pt1, Pt2 and Pt3 with measurement, so the known error doesn't cover it."]}, "run_times": {"this_property": ["r²SCAN single point with electric field gradients (6 atoms, 4,200 k-points): 2.2 min on 4 vCPUs (Intel Xeon).", "r²SCAN single point with electric field gradients on a coarser k-mesh as a check (6 atoms, 2,080 k-points): 27 s on 4 vCPUs (Intel Xeon).", "r²SCAN single point (6 atoms, 972 k-points): 30 s on 4 vCPUs (AMD EPYC).", "Together these used 13 vCPU-minutes."]}}